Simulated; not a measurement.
{"step": "CNH* → NH* + C*", "face": "ScSi(010)", "about": "Part of a network of reactions for the thermal atomic layer deposition of ScSi on itself. The slab was cut from the crystal at rev-vdW-DF2's lattice (a = 3.975, b = 9.870, c = 3.658 Å), and is 7.6 Å thick, with its lowest 50% of atoms held and Sc and Si outermost. In rev-vdW-DF2 it had the lowest surface energy of 26 endings of 9 low-index faces that aren't polar, each in its smallest cell, at chemical potentials midway between those of the film's equilibria with its two neighbouring solids. In rev-vdW-DF2's tests of this slab with Cl, CO and an adatom, a finer k-mesh than the energies' moved an energy of adsorption by up to 0.01 eV (0.6%), a wider cell (where the site was the same) by 0.007 eV (0.3%), and more held layers by 0.02 eV (1.1%), where the percentages are of those energies' mean size. Its low work function can bring the program's warning of density in the vacuum, but 7.5 Å more vacuum moved the energies of HN(CH₃)₂, CH₃ and Br by at most 0.001 eV (0.1% of their binding).", "method": "Plane-wave PAW DFT in our DFT code. rev-vdW-DF2 made the structures and vibrations, from starts that learned potentials proposed, and r²SCAN+rVV10, optB88-vdW and RPBE are single points on those structures. optB88-vdW is close kin to rev-vdW-DF2, so their agreement shows little, and RPBE has no dispersion, so it binds large fragments too weakly. A star marks what is adsorbed. Each fragment is alone in its cell on a clean face, where a film that grows is crowded and rough. Energies are electronic, with no zero-point energy unless they say so. The slab is Sc32Si32, with its lowest 32 atoms held, in a cell of 1.16 nm² by 22.5 Å, with a dipole correction. Its k-mesh is 2×2 shifted for structures and 3×3 for energies, which are extrapolated from a Gaussian smearing of 0.2 eV. Each energy had a search for lower electronic states. rev-vdW-DF2's also tested for a magnet, and the other methods have spin only where it found one. Wavenumbers are with the slab held still, so by the reduced mass the stretch of a bond to one of its atoms is too low, by up to about half where that atom is much the lighter. Reactants and products are each at their lowest found, and apart, from runs that aren't among those timed here. Atoms count as bonded within 1.22 times the sum of their covalent radii plus 0.1 Å, and hollows of different stacking aren't told apart.", "search": "The learned potential PET-MAD began 18 scans and 40 guesses with the bonds half made, and refined the lowest, which it also tried at 24 other places. Another learned potential climbed from 32 copies of the lowest tops. DFT tried 2 of the lowest paths, and a lower one may exist. Moves between sites and conformers are taken to be faster than the step. One calculator jumped between all these structures, which is the likely cause of any warning on its trajectory's energy.", "known_errors": ["Against 15 barriers of small molecules on Ru, Rh, Ir and NiAl, derived from measurements (three are those of functionals that match molecular beams, one of them RPBE), the mean absolute error was 0.41 eV (46% of the mean size) in rev-vdW-DF2, 0.50 (55%) in r²SCAN+rVV10, 0.35 (39%) in optB88-vdW and 0.16 (18%) in RPBE. On average rev-vdW-DF2 put the 7 from the gas 0.56 eV (77%) too low, the 5 splittings on the surface 0.29 eV (31%) too low and the 3 recombinations 0.28 eV (22%) too high. In rev-vdW-DF2, 29 differences between them of over 0.2 eV (0.87 on average) were 58% off, and 86% had the right sign. So rev-vdW-DF2 missed our pass mark (0.2 eV and 25%, with differences under 50% off and 85% right in sign). RPBE met it. Trends between faces are barely tested. No measured case had a halogen, a precursor or a large ligand, or was on Mo or a silicide.", "A random 162 steps were searched again on PET-MAD alone, about three times as hard and from another seed. In rev-vdW-DF2 its top was over 0.1 eV lower (about 14% of a typical barrier) in 24, and that much higher in 11. Only 10 of the lower ones were converged saddles that lead to the products, and those were at most 0.5 eV lower.", "As a test of the program alone, VASP made r²SCAN+rVV10 single points on the same structures for 1099 steps of smaller fragments without spin. Its barriers differed from our DFT code's by a mean 0.004 eV (0.6% of their mean size), and by at most 0.03."], "outcome": "The top is a saddle that was converged on DFT's forces, with a negative curvature along its mode. DFT relaxations from its two sides gave the structures before and after it. Those could stop at 0.05 eV/Å, so either may be a shelf and no true minimum.", "top_above_the_reactants_eV": {"rev-vdW-DF2": 1.18, "r²SCAN+rVV10": 1.22, "optB88-vdW": 1.09, "RPBE": 1.16, "range": "0.13 eV, 11% of their mean size (0.13 eV without RPBE)"}, "reaction_energy_eV": {"rev-vdW-DF2": 0.36, "r²SCAN+rVV10": 0.39, "optB88-vdW": 0.37, "RPBE": 0.57, "range": "0.21 eV, 50% of their mean size (0.03 eV without RPBE)", "signs": "agree"}, "rates": {"about": "By transition-state theory, at kT/h over the highest in free energy of the top and the two sides, with no tunnelling, diffusion or count of equivalent paths. Where two fragments meet, a constant is per site, and is to be multiplied by both coverages. The adsorbate's atoms vibrate harmonically on a rigid slab, with imaginary modes and those under 50 cm⁻¹ raised to that, which understates the entropy of what is loosely bound.", "°C": [200, 300, 400], "forward": {"rev-vdW-DF2_zero_point_change_to_the_top_eV": -0.08, "rev-vdW-DF2_prefactor_over_the_top_at_300_°C_per_s": "7.9e+12", "log10_rate_constant_per_s": {"rev-vdW-DF2": [1.1, 3.2, 4.7], "r²SCAN+rVV10": [0.7, 2.9, 4.4], "optB88-vdW": [2.1, 4.0, 5.4], "RPBE": [1.3, 3.4, 4.9], "range": [1.4, 1.1, 1.0], "range_without_RPBE": [1.4, 1.1, 1.0]}}, "backward": {"rev-vdW-DF2_zero_point_change_to_the_top_eV": -0.06, "rev-vdW-DF2_prefactor_over_the_top_at_300_°C_per_s": "1.2e+13", "log10_rate_constant_per_s": {"rev-vdW-DF2": [5.0, 6.5, 7.5], "r²SCAN+rVV10": [4.9, 6.4, 7.4], "optB88-vdW": [6.0, 7.3, 8.2], "RPBE": [7.4, 8.5, 9.2], "range": [2.5, 2.1, 1.8], "range_without_RPBE": [1.1, 0.9, 0.8]}}}, "in_rev-vdW-DF2": {"apart": {"CNH*": "C to 2 Sc and 1 Si; N to 2 Sc", "C*": "C to 3 Sc and 2 Si", "NH*": "N to 2 Sc and 1 Si"}, "along_the_path": {"before": {"eV_against_the_top_on_the_structures_mesh": -1.13, "parting_C1–N2_Å": 1.45, "bonded": "C to 4 Sc and 1 Si; N to 2 Sc"}, "top": {"eV_against_the_top_on_the_structures_mesh": 0.0, "parting_C1–N2_Å": 2.35, "bonded": "C to 2 Sc and 1 Si; N to 2 Sc"}, "after": {"eV_against_the_top_on_the_structures_mesh": -0.23, "parting_C1–N2_Å": 3.12, "bonded": "C to 2 Sc and 1 Si; N to 2 Sc"}}, "at_the_top": {"bonds_to_the_slab_Å": {"C1–Si(s)": [1.82], "C1–Sc(s)": [2.26, 2.26], "N2–Sc(s)": [2.07, 2.07]}, "own_bonds_Å": {"N2–H3": 1.03}, "bader_charge_e": -2.72, "bader_charges_e": {"C1": -1.76, "N2": -1.3, "H3": 0.34}, "work_function_eV": {"clean": 2.93, "with_it": 3.26}, "d_band_centre_of_the_bonded_atoms_when_clean_eV": 1.38, "largest_move_of_a_slab_atom_Å": 0.47, "wavenumbers_cm-1": "283i 238 352 381 434 479 536 644 3398", "structure_Å": "C1 0.00 0.00 0.85; N2 1.62 -1.49 1.67; H3 1.33 -1.23 2.62; Si(s) 0.40 -0.37 -0.89; Sc(s) 0.19 2.13 0.12; Sc(s) -2.11 -0.36 0.12; Sc(s) 0.67 -2.74 0.32; Sc(s) 2.79 -0.44 0.32"}}, "run_times": ["a search for a fragment's poses with the learned potential PET-MAD (67 atoms): 87 s on 16 vCPUs (AMD EPYC).", "a search for a step's saddles with the learned potential PET-MAD (67 atoms): 233 s on 16 vCPUs (AMD EPYC).", "rev-vdW-DF2 search for a saddle and its ends in our DFT code, with the learned potential PET-MAD choosing the steps (67 atoms): 468 s on 16 vCPUs (AMD EPYC).", "rev-vdW-DF2 relaxation of a slab in our DFT code (64 atoms): 66 s on 16 vCPUs (Intel Xeon).", "rev-vdW-DF2 single point on a slab in our DFT code, with a search for lower electronic states, 3 runs (64 to 67 atoms): 38 to 267 s each on 16 vCPUs (AMD EPYC, Intel Xeon).", "r²SCAN+rVV10 single point on a slab in our DFT code, with a search for lower electronic states, 2 runs (64 to 67 atoms): 83 to 267 s each on 16 vCPUs (AMD EPYC, Intel Xeon).", "optB88-vdW single point on a slab in our DFT code, with a search for lower electronic states, 2 runs (64 to 67 atoms): 39 to 47 s each on 16 vCPUs (AMD EPYC).", "RPBE single point on a slab in our DFT code, with a search for lower electronic states, 2 runs (64 to 67 atoms): 38 to 60 s each on 16 vCPUs (AMD EPYC, Intel Xeon).", "searches for saddles and their ends with a learned potential, and not DFT (67 atoms): 24 s on one shared H100.", "rev-vdW-DF2 force constants of an adsorbate by finite differences in our DFT code (67 atoms): 193 s on 16 vCPUs (AMD EPYC)."]}